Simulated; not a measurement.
{"formula": "V3Ni4Pt", "space_group": "I4/mmm", "property": "electric field gradients and quadrupole couplings", "method": {"name": "r²SCAN", "program": "our DFT code", "known_error": "These runs use our DFT code's usual PAW data, as the ground state did."}, "notes": ["The gradients are for atoms at rest. Vzz is the tensor's principal value of largest size. A coupling is the size of eQVzz/h, for the isotope's tabulated quadrupole moment Q (Stone, IAEA, INDC(NDS)-0833, 2021). A site's number counts its element's sites in the structure's order.", "Spin–orbit coupling is left out, which can move the gradients at and beside Pt. In our tests it moved some heavy elements' by next to nothing, and Bi's in Bi₂Se₃ by over half.", "We haven't compared a gradient at Pt with measurement, so the known error doesn't cover it.", "The gradients are those of the magnetic state, whose order, uneven filling of the orbitals or slight distortion can give a site a gradient or an asymmetry that the structure's symmetry forbids. Where it makes a site's atoms differ, the largest is given. An NQR line leaves out the hyperfine field of that order, which would split it.", "The remaining notes are on the crystal's structure and ground state.", "r²SCAN can give a metal moments that are too large, or that the real one lacks, and can choose the wrong order."], "caution": "Some of these results are doubtful; see the notes after them.", "values": {"sites": {"V1": {"Vzz_1e21_V_per_m2": 2.64, "asymmetry": 0.03, "isotope": "51V", "quadrupole_coupling_size_MHz": 3.32, "highest_NQR_line_MHz": 0.711}, "V2": {"Vzz_1e21_V_per_m2": 0.77, "asymmetry": 0.01, "isotope": "51V", "quadrupole_coupling_size_MHz": 0.972, "highest_NQR_line_MHz": 0.208}, "Ni": {"Vzz_1e21_V_per_m2": 1.4, "asymmetry": 0.81, "isotope": "61Ni", "quadrupole_coupling_size_MHz": 5.48, "highest_NQR_line_MHz": 3.03}, "Pt": {"Vzz_1e21_V_per_m2": -10.0, "asymmetry": 0.03, "Vzz_axis": "along c"}}}, "structure": {"cell": {"a": 3.588, "c": 14.881}, "sites": [["V", "2a", 0, 0, 0], ["V", "4e", 0, 0, 0.2535], ["Ni", "8g", 0, 0.5, 0.1273], ["Pt", "2b", 0, 0, 0.5]], "relaxed_in": "r²SCAN", "starting_structure": "a calculated one from the Alexandria database"}, "ground_state": {"method": "r²SCAN", "program": "our DFT code", "energy_above_hull_meV_per_atom": 101, "magnetic_order": "antiferromagnetic"}, "notes_on_the_results": {"notes": ["By Löwdin's projections in our DFT code, Pt's d orbitals hold 8.95 electrons, and dxy + dx²−y² − (dxz + dyz)/2 − dz² is −0.06, with z along the axis of Vzz. These counts move charge from anions to cations, so they compare only between sites with like neighbours, and to about 0.03 electron. A positive imbalance makes Vzz more positive, but uneven p orbitals, which aren't counted, often outweigh it.", "The gradient at Pt is what is left of large parts that cancel.", "The gradient at Ni is less sure than the known error says. In our repeats of gradients over 0.3 × 10²¹ V/m² that passed our other checks, our DFT code's and VASP's sizes differed by over a quarter at 17 of 48 sites of Ni, against 4% of the sites of most other elements.", "At V1, V2 and Ni, a coarser mesh of k-points may change the gradient by up to a quarter, or by 0.04 × 10²¹ V/m² where it is small.", "Where the asymmetry is near 1, Vzz's sign and axis say little."]}, "run_times": {"this_property": ["Our DFT code, r²SCAN single point with electric field gradients (16 atoms, 972 k-points, spin-polarised): 4.0 min on 16 vCPUs (Intel Xeon).", "Our DFT code, r²SCAN single point with electric field gradients on a coarser k-mesh as a check (16 atoms, 480 k-points, spin-polarised): 1.9 min on 16 vCPUs (Intel Xeon).", "Our DFT code, r²SCAN single point (16 atoms, 512 k-points, spin-polarised): 2.0 min on 16 vCPUs (Intel Xeon).", "Together these used 2.1 vCPU-hours."]}}